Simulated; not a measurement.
{"formula": "YFe5", "space_group": "P6/mmm", "property": "Bader charges", "method": {"name": "r²SCAN, with Bader's analysis of the density", "program": "our DFT code", "known_error": "In our tests on over 100 crystals, our DFT code's and VASP's mean charges of an element differed by 0.01 e in the median, and by about 0.3 e at most, in perchlorates, where our DFT code's match a calculation with all the electrons."}, "notes": ["Sites are numbered by element in the order of the structure's list, and are given only where an element's atoms differ by 0.05 e or more.", "A Bader charge is not an oxidation state: in a salt it's usually smaller, and in an alloy it also counts how the atoms share the space.", "Our own script averages the atoms' charges, and gives any maximum of the density on a bond between two like atoms of a non-metal or metalloid to those atoms.", "Electrons between the atoms, as in an electride, count as an atom's unless the density has a maximum there.", "The remaining notes are on the crystal's structure and ground state.", "r²SCAN puts the magnetic metals Cr, Fe and Co too low in energy beside many of their compounds, so one that has been made can seem unstable, most of all where that element is among its competing phases.", "r²SCAN can give a metal moments that are too large, or that the real one lacks, and can choose the wrong order."], "values": {"mean_charges_e": {"Y": 1.67, "Fe": -0.33}, "charges_of_unlike_sites_e": {"Fe1": -0.39, "Fe2": -0.3}, "mean_basin_volumes_Å3": {"Y": 15.0, "Fe": 15.0}}, "structure": {"cell": {"a": 5.145, "c": 3.923}, "sites": [["Y", "1a", 0, 0, 0], ["Fe", "2c", "1/3", "2/3", 0], ["Fe", "3g", 0.5, 0, 0.5]], "relaxed_in": "r²SCAN", "starting_structure": "a calculated one from the Materials Project"}, "ground_state": {"method": "r²SCAN", "program": "our DFT code", "energy_above_hull_meV_per_atom": 21, "magnetic_order": "ferromagnetic"}, "run_times": {"this_property": ["Our DFT code, r²SCAN single point with Bader charges (6 atoms, 1,300 k-points, spin-polarised): 32 s on 4 vCPUs (AMD EPYC)."]}}